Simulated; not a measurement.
{"formula": "KSmTe2", "space_group": "R-3m", "property": "Seebeck coefficient against doping and temperature", "of": {"carriers": "electrons"}, "method": {"name": "Boltzmann equation at a constant relaxation time, on HSE06's bands without spin–orbit coupling, as our own script fitted them to its levels and r²SCAN's", "program": "Our DFT code and BoltzTraP2 26.3.1", "known_error": "In our only tests with gaps over 1 eV in r²SCAN, on three oxides and TiCoSb, whose gaps reach 2.2 eV, it fell short of all 14 measured coefficients, typically by a third. Those tests were with spin–orbit coupling. Our checks add no k-points between the lines that a note describes, so a value can occasionally be off by several times what they show, above all where many bands cross near an edge, as in a supercell."}, "notes": ["Each mass is that of one parabolic band with as many electrons and the same conductivity or Seebeck coefficient.", "The values without an axis are for grains of all orientations side by side.", "While one sign of carrier conducts, the coefficient depends on how the relaxation time changes with energy, and not on its length. The second set of values has scattering in proportion to the density of states, which in doped crystals missed measurements by more, nearly always falling short, and sometimes had the wrong sign.", "The highest power factor is sought among the dopings of 10¹⁷ to 10²¹ per cm³ that give the coefficient the carriers' own sign, and leave the Fermi level within 0.5 eV of the gap.", "Doping only moves the Fermi level in the static crystal's bands, which is crude at 10²¹ per cm³. Phonon drag and polarons are left out, and whether the crystal can be so doped or so heated isn't calculated.", "The remaining notes are on the crystal's structure and ground state.", "Sm is calculated as trivalent, with its 4f electrons held in the core, so their moment and levels are left out. Its PAW file is pslibrary's, regenerated with an added f projector that was set by agreement with VASP.", "Sm's empty 4f level may really lie below the conduction band, and narrow the gap.", "The gap in r²SCAN+rVV10 is typically 20 to 30% too narrow, by our tests.", "With spin–orbit coupling a gap in r²SCAN+rVV10 is usually too narrow, so it needn't be nearer the real one than the gap without.", "The ground state's values with spin–orbit coupling are our DFT code's without it, plus the changes that VASP finds in r²SCAN, since our DFT code can't add it with our PAW files that hold 4f electrons in the core."], "caution": "Some of these results are doubtful; see the notes after them.", "structure": {"cell": {"a": 4.53, "c": 24.323}, "sites": [["K", "3a", 0, 0, 0], ["Sm", "3b", 0, 0, 0.5], ["Te", "6c", 0, 0, 0.2386]], "relaxed_in": "r²SCAN+rVV10", "starting_structure": "a calculated one from the Materials Project"}, "values": {"net_doping_per_cm3": [1e+18, 1e+19, 1e+20, 1e+21], "seebeck_coefficient_microvolt_per_K": {"300 K": [-523, -326, -146, -41], "600 K": [-615, -418, -227, -80], "900 K": [-671, -473, -279, -113]}, "seebeck_coefficient_with_scattering_by_density_of_states_microvolt_per_K": {"300 K": [-475, -280, -107, -17], "600 K": [-563, -365, -177, -40], "900 K": [-615, -417, -224, -68]}, "seebeck_coefficient_by_axis_microvolt_per_K": {"a": {"300 K": [-524, -327, -147, -44], "600 K": [-618, -421, -230, -86], "900 K": [-677, -479, -285, -120]}, "c": {"300 K": [-519, -323, -142, -29], "600 K": [-605, -407, -215, -54], "900 K": [-650, -452, -256, -77]}}, "conductivity_over_relaxation_time_1e18_per_ohm_m_s": {"300 K": [0.061, 0.61, 5.9, 51], "600 K": [0.058, 0.57, 5.7, 50], "900 K": [0.054, 0.54, 5.3, 48]}, "conductivity_over_relaxation_time_by_axis_1e18_per_ohm_m_s": {"a": {"300 K": [0.072, 0.71, 7.0, 63], "600 K": [0.068, 0.68, 6.7, 62], "900 K": [0.066, 0.66, 6.5, 61]}, "c": {"300 K": [0.04, 0.4, 3.8, 27], "600 K": [0.036, 0.36, 3.5, 25], "900 K": [0.031, 0.31, 3.0, 22]}}, "undoped_seebeck_coefficient_microvolt_per_K": {"900 K": -141}, "undoped_seebeck_coefficient_with_scattering_by_density_of_states_microvolt_per_K": {"900 K": 6}, "undoped_seebeck_coefficient_by_axis_microvolt_per_K": {"a": {"900 K": -47}, "c": {"900 K": -759}}, "undoped_conductivity_over_relaxation_time_1e18_per_ohm_m_s": {"900 K": 0.00011}, "undoped_conductivity_over_relaxation_time_by_axis_1e18_per_ohm_m_s": {"a": {"900 K": 0.00014}, "c": {"900 K": 4.3e-05}}, "undoped_carriers_of_each_sign_per_cm3": {"900 K": 1100000000000000.0}, "fermi_level_above_the_conduction_band_bottom_eV": {"300 K": [-0.09, -0.03, 0.05, 0.26], "600 K": [-0.24, -0.12, 0.01, 0.25], "900 K": [-0.41, -0.23, -0.04, 0.23]}, "conductivity_mass_in_electron_masses": {"300 K": [0.46, 0.46, 0.47, 0.55], "600 K": [0.49, 0.49, 0.5, 0.57], "900 K": [0.52, 0.52, 0.53, 0.59]}, "seebeck_mass_in_electron_masses": {"300 K": [1.3, 1.3, 1.3, 1.4], "600 K": [1.3, 1.3, 1.3, 1.4], "900 K": [1.3, 1.3, 1.3, 1.4]}, "highest_power_factor_over_relaxation_time_1e10_W_per_m_K2_s": {"300 K": 13, "600 K": 35, "900 K": 63}, "doping_at_that_power_factor_per_cm3": {"300 K": 1e+20, "600 K": 4e+20, "900 K": 7e+20}, "seebeck_coefficient_at_that_power_factor_microvolt_per_K": {"300 K": -133, "600 K": -131, "900 K": -139}, "gap_of_these_bands_eV": 1.86}, "ground_state": {"method": "r²SCAN+rVV10", "program": "our DFT code", "energy_above_hull_meV_per_atom": 0, "magnetic_order_without_4f_moments": "none"}, "notes_on_the_results": {"notes": ["The bands are r²SCAN's, corrected by a fit to HSE06's own levels at 56 k-points. Near the edges the fit misses a point that is left out of it by about 1 meV, on average.", "The bands have a gap of 1.86 eV, against a gap of 1.53 eV in r²SCAN. The 4f electrons of Sm are held in the core. That leaves out their moments, which would scatter the carriers, and their levels, which may lie in the gap and trap them.", "Within 0.3 eV of their bottom, the conduction bands have minima at the zone-boundary point k = (0, 0.5, 1) (3 valleys). Here k is in the reciprocal axes of the conventional cell. Valleys with a barrier of under 15 meV between them count as one. Where two bands cross, the interpolation can make the crossing look like a valley.", "These bands leave out spin–orbit coupling, which our DFT code can't give with the PAW files that we made to hold 4f in the core. It would change the coefficient wherever it splits or moves a band's edge. In VASP's r²SCAN, the bands have a gap of 1.23 eV with it, and a gap of 1.53 eV without.", "The sums count the calculated bands' states within 1.2 eV of the band edges, with BoltzTraP2's limit on the Fermi function's argument (fd._FD_XMAX) set to 60. For the second set, our script finds the mean squared velocity at each energy in bins of 0.005 meV, on up to eight randomly shifted k-meshes.", "BoltzTraP2 interpolated the bands from 467 k-points that symmetry leaves distinct, and misses further points near the edges by about 1 meV. The crystal's lattice planes lie up to 8.1 Å apart, so each k-point near a band edge was put on a line of 16 across the zone, at right angles to those planes. As a check, the sums were repeated with lines of half as many, and with a Fourier series that is smoother from one line to the next, each time with other random shifts. That changes the given tables of Seebeck coefficients and conductivities by 2% or less, with a coefficient's size taken as at least 86 μV/K and at most 500.", "The undoped values hang on the gap, and the coefficient above all on the assumption that electrons and holes have the same relaxation time. At 900 K the two sets disagree even in its sign, so the bands alone don't settle it. At 900 K they hold only for a perfect crystal, since a real one's defects can outnumber so few carriers. At 300 and 600 K so few carriers cross the gap that they aren't given.", "The remaining notes are on the crystal's structure and ground state.", "The ground state's band edges weren't searched for again with spin–orbit coupling, so its gap with that may be too wide."]}, "run_times": {"this_property": ["Our DFT code, r²SCAN single point, 2 runs (4 atoms): 5 s (64 k-points) and 6 s (256 k-points) on 4 vCPUs (AMD EPYC).", "Our DFT code, r²SCAN single point with band energies, 8 runs (4 atoms, 64 k-points): from 5 s (bands at 5 k-points) to 10 s (bands at 95 k-points) on 4 vCPUs (AMD EPYC), summing to 57 s.", "Gaussian-process model of a hybrid's correction to the bands, 3 runs: 1 s each on 4 vCPUs (AMD EPYC), summing to 3 s.", "Our DFT code, HSE06 single point with band energies, 2 runs (4 atoms, 32 k-points, light settings): 44 s (bands at 20 k-points) and 87 s (bands at 28 k-points) on 16 vCPUs (AMD EPYC).", "Our DFT code, r²SCAN single point with band energies, 2 runs (4 atoms, 64 k-points): 4 s (bands at 127 k-points) and 5 s (bands at 126 k-points) on 16 vCPUs (Intel Xeon).", "BoltzTraP2, band interpolation and Boltzmann transport, 3 runs (4 atoms, 6 bands): from 13 s to 15 s (both of those: 467 irreducible k-points) on 4 vCPUs (AMD EPYC), summing to 41 s.", "BoltzTraP2, band interpolation and search for valleys (4 atoms, 6 bands, 220 irreducible k-points): 4 s on 4 vCPUs (AMD EPYC).", "Together these used 45 vCPU-minutes."]}}